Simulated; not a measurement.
{"formula": "CaMnSnO4", "space_group": "Imma", "property": "effective masses", "method": {"name": "r²SCAN+U without spin–orbit coupling or phonons, as the bare bands' conductivity masses, averaged over each edge's carriers at 300 K", "program": "The DFT code and BoltzTraP2 26.3.1"}, "notes": ["A carrier's mass is the harmonic mean over directions.", "The distance to the next band is the least at one k-point, among the states within 0.1 eV of the edge.", "The moments are held in their order, which a real crystal may have lost at 300 K. Another order, even of nearly the same energy, can halve or double a heavy mass.", "Values are capped at 50 mₑ. A heavier mass is only rough, and the interpolation's noise can make it far too light.", "These masses can depend strongly on the U, and with the same U two codes differed by a quarter in one of our tests. Real carriers in such a crystal may hop as small polarons, which are left out.", "The remaining notes are on the crystal's structure and ground state.", "In our tests on oxides of divalent Mn or Ni, the gap in r²SCAN with a U was mostly too narrow, by up to 1.8 eV.", "r²SCAN+U can choose the wrong magnetic order, or give one to a crystal that really has none."], "caution": "Some of these results are doubtful; see the notes after them.", "structure": {"cell": {"a": 6.379, "b": 6.423, "c": 9.354}, "sites": [["Ca", "4e", 0, 0.25, 0.613], ["Mn", "4a", 0, 0, 0], ["Sn", "4c", 0.25, 0.25, 0.25], ["O", "8h", 0, 0.0333, 0.2446], ["O", "8i", 0.2288, 0.25, 0.0323]], "relaxed_in": "r²SCAN+U (U = 1.7 eV on Mn)", "starting_structure": "a calculated one from the Alexandria database"}, "values": {"electron_mass_mₑ": 0.38, "electron_masses_by_direction_mₑ": {"along a": 0.33, "along c": 0.39, "along b": 0.45}, "electron_density_of_states_mass_mₑ": 0.38, "effective_density_of_conduction_states_at_300_K_per_cm3": 5.9e+18, "distance_to_the_next_conduction_band_of_its_spin_eV": 1.93, "hole_mass_mₑ": 4.0, "hole_masses_by_direction_mₑ": {"along b": 1.6, "along a": 10, "along c": "over 50"}, "hole_density_of_states_mass_mₑ": 6.7, "effective_density_of_valence_states_at_300_K_per_cm3": 4.4e+20, "distance_to_the_next_valence_band_of_its_spin_eV": 0.0}, "ground_state": {"method": "r²SCAN+U", "program": "dft", "energy_above_hull_meV_per_atom": 52, "magnetic_order": "antiferromagnetic"}, "notes_on_the_results": {"notes": ["Holes: 1.58 mₑ along b, 9.98 along a and 69 along c, with a harmonic mean of 4.01. Their density-of-states mass, with all bands and valleys, is 6.72 mₑ. At the edge's own wavevector, the next band of its spin lies 0.03 eV lower. Among the states within 0.1 eV of the edge, that vertical distance falls to zero.", "The gap of these bands, 1.07 eV, is well under HSE06's, 1.96, so their edges may be other states than the real ones, or have other shapes.", "The magnetic cell is twice as large as the crystal's primitive cell. That folds the bands, so the next band can be the same one, brought from another wavevector."], "on_the_method": {"known_error": "We have no test on magnets or on bands as narrow as its holes', whose masses depend strongly on the functional and the U, and whose real carriers often hop as small polarons."}}, "run_times": {"this_property": ["r²SCAN+U single point with band energies, 6 runs (28 atoms, 100 k-points, spin-polarised): from 38 s (bands at 57 k-points) to 89 s (bands at 150 k-points) on 16 vCPUs (AMD EPYC), summing to 6.1 min.", "BoltzTraP2, band interpolation and Boltzmann transport (28 atoms, 6 bands, 471 irreducible k-points): 13 s on 4 vCPUs (AMD EPYC).", "Together these used 99 vCPU-minutes."]}}